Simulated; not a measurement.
{"formula": "Ta3Zn2N", "space_group": "P4_132", "property": "surface energy and work function", "of": {"face": "(1 1 1)", "terminations": ["Zn, with Ta3N at 0.36 Å beneath it as cut", "3 Zn, with 3 Ta at 0.56 Å beneath it as cut"]}, "method": {"name": "r²SCAN on a slab", "program": "dft", "known_error": "In our r²SCAN tests, work functions were 0.2 eV too low on average and up to 0.7 (37 faces of 16 crystals), and five elements' mean surface energies within 21% of measurement; compounds' are untested."}, "notes": ["The surface stress is rough: in our test on one face of a metal, it went from 0.8 to 1.9 N/m with the mesh and the thickness.", "The cut breaks 28.7 Ta–Zn (2.86 to 2.97 Å), 14.3 Ta–Ta (2.86 to 2.94 Å), 7.2 Ta–N (2.17 Å) and 7.2 Zn–Zn (2.57 Å) bonds per nm², for the two new faces together.", "The slab's two sides differ, so its energy and stress are their means, and any pair of numbers is in the order of the terminations.", "The slab is bare and stoichiometric. A learned potential (PET-OMat) chose its cut and starting positions, from which r²SCAN relaxed it, with its middle held. A reconstruction may have been missed, and no other thickness was tried.", "The values leave out spin–orbit coupling."], "values": {"mean_surface_energy_J_per_m2": 2.67, "work_function_eV": [3.99, 4.55], "mean_tensile_surface_stress_averaged_over_directions_N_per_m": 1.9, "outer_atoms_move_out_from_slab_middle_A": [{"Zn": -0.09}, {"Zn": -0.2}]}, "structure": {"cell": {"a": 6.949}, "sites": [["Ta", "12d", 0.125, 0.2068, 0.4568], ["Zn", "8c", 0.0713, 0.0713, 0.0713], ["N", "4a", 0.375, 0.375, 0.375]], "relaxed_in": "r²SCAN", "starting_structure": "a calculated one from the Alexandria database", "slab": {"atoms": 72, "thickness_A": 12.0, "surface_cell": {"a": 9.83, "b": 9.83, "gamma": 60.0}}}, "ground_state": {"method": "r²SCAN", "program": "dft", "energy_above_hull_meV_per_atom": 14, "magnetic_order": "none"}, "notes_on_the_results": {"notes": ["Another cut of this face gives 2.64 J/m², as the mean of its two sides."]}, "run_times": {"this_property": ["The learned potential PET-OMat, first guess at the structure, which DFT may not use (24 atoms): 6 s on 4 vCPUs (AMD EPYC).", "The learned potential PET-OMat, screening and relaxations of candidate slabs, 4 runs: from 37 s (at most 112 atoms, 1 face) to 80 s (at most 112 atoms, 5 faces) on 16 vCPUs, summing to 4.1 min.", "r²SCAN relaxation in a fixed cell (72 atoms, 24 k-points, cell with vacuum, 5 steps): 6 s on one H100 GPU.", "r²SCAN single point, 3 runs: from 3.0 min (72 atoms, 48 k-points, cell with vacuum) to 8.0 min (24 atoms, 612 k-points) on 4 vCPUs (AMD EPYC), summing to 16 min.", "r²SCAN relaxation in a fixed cell, 5 runs (cell with vacuum): from 43 s (72 atoms, 16 k-points, 6 steps) to 5.9 min (96 atoms, 18 k-points, 7 steps) on 16 vCPUs (AMD EPYC), summing to 13 min.", "r²SCAN single point, 8 runs: from 27 s (24 atoms, 640 k-points) to 4.8 min (96 atoms, 36 k-points, cell with vacuum) on 16 vCPUs (AMD EPYC), summing to 15 min.", "Together these used 9.6 vCPU-hours and 6 s of an H100.", "These runs were for 6 cuts of its faces together."]}}